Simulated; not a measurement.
{"material": "amorphous Sb₂₀Ge₁₇Te₅₄.₈S₈.₂", "family": "chalcogenide glasses", "design": {"Ge": 17, "As": 0, "Sb": 20, "Si": 0, "Ga": 0, "chalcogens": {"Te": 87, "S": 13}}, "nominal_atomic_percent": {"Sb": 20, "Ge": 17, "Te": 54.81, "S": 8.19}, "method": "A learned potential (a NEP fitted to r²SCAN-D3) cooled 16 melts of about 400 atoms from 1400 K at 0.5 K/ps in LAMMPS. The melts were cooled under 0.1 GPa, which was then released. The densities and neighbours are the potential's, at 300 K, over the 16 that stayed amorphous. The mean coordination counts an atom's neighbours, which lie within 1.18 times the sum of the covalent radii. The neighbours are counted in the same way. The rest are means over small cells, which the potential quenched faster. r²SCAN-D3 in the DFT code relaxed the atoms without spin, in a cell whose volume the potential had set, and HSE06 was run on the result. A gap lies between a cell's highest filled and lowest empty levels at Γ. The gap without tail states leaves about four orbitals per hundred atoms out of each band. The formation energy is from the elements' crystals, with no correction. The quench is many orders of magnitude faster than any real melt's, and the glass has no hydrogen or pores, so a deposited film may be denser or lighter. This composition may crystallise or unmix when it is really melted. In tests r²SCAN-D3 lowered the potential's resting cells by 20 to 75 meV/atom, so the potential's structures are approximate.", "check_against_measurements": {"summary": "This method's density was compared with 44 bulk chalcogenide glasses. It was 5% low on average and 12% low at worst, and a change between any two was off by 4.4% (root mean square). Between like glasses of one series it did no better than keeping the volume of an atom constant. The error follows the composition, for a reason that is unchecked. Ge–As–Se glasses with at most 25% Ge and at least 60% Se were 6 to 10% too light and GeS₂ 12%, while selenides with 33 to 40% Ge were within 2%, glasses with Ga within about 3%, and tellurides 0 to 5% too light. The number density is the same quantity over the known mean mass, so it has the same errors. No deposited film was compared, and nor was any gap, formation energy or coordination number.", "properties": {"density": {"bar": "met", "least_change_taken_as_resolved": "13%"}, "number density": {"bar": "met", "least_change_taken_as_resolved": "13%"}}}, "density_g_per_cm3": {"mean": 5.454, "standard_error": 0.011}, "atoms_per_nm3": {"mean": 30.061, "standard_error": 0.057}, "mean_coordination": {"mean": 2.872, "standard_error": 0.008}, "formation_energy_ev_per_atom": {"mean": -0.015, "standard_error": 0.002}, "r2scan_gap_ev": {"mean": 0.515, "standard_error": 0.064}, "r2scan_gap_without_tail_states_ev": {"mean": 1.02, "standard_error": 0.024}, "hse06_gap_ev": {"mean": 0.757, "standard_error": 0.087}, "hse06_gap_without_tail_states_ev": {"mean": 1.328, "standard_error": 0.026}, "each_glass_density_g_per_cm3": [5.417, 5.423, 5.48, 5.403, 5.469, 5.446, 5.473, 5.455, 5.402, 5.381, 5.486, 5.507, 5.413, 5.489, 5.514, 5.511], "neighbours": {"Ge": {"Ge": {"number": 0.123, "distance_angstrom": 2.56}, "Sb": {"number": 0.043, "distance_angstrom": 2.76}, "S": {"number": 0.579, "distance_angstrom": 2.304}, "Te": {"number": 3.0, "distance_angstrom": 2.712}}, "Sb": {"Ge": {"number": 0.037, "distance_angstrom": 2.76}, "Sb": {"number": 0.036, "distance_angstrom": 3.007}, "S": {"number": 0.362, "distance_angstrom": 2.526}, "Te": {"number": 3.205, "distance_angstrom": 2.972}}, "S": {"Ge": {"number": 1.202, "distance_angstrom": 2.304}, "Sb": {"number": 0.884, "distance_angstrom": 2.526}}, "Te": {"Ge": {"number": 0.93, "distance_angstrom": 2.712}, "Sb": {"number": 1.169, "distance_angstrom": 2.972}, "Te": {"number": 0.34, "distance_angstrom": 2.935}}}, "small_cells": {"asked": 6, "relaxed": 6, "with_hse06": 6, "whose_relaxation_ended_early": 0, "with_crystalline_order": 0}, "run_times": ["a learned potential's quench at 0.5 K/ps in LAMMPS, 4 melts to a run, 4 runs (399 to 401 atoms): 6,545 to 6,829 s each on 4 vCPUs (AMD EPYC).", "a learned potential's quench of 6 small cells in LAMMPS (81 atoms): 226 s on 4 vCPUs (AMD EPYC).", "r²SCAN-D3 relaxation, 6 runs (78 to 82 atoms): 182 to 348 s each on 16 vCPUs (AMD EPYC, Intel Xeon).", "r²SCAN-D3 single point, 6 runs (78 to 82 atoms): 12 to 17 s each on 16 vCPUs (AMD EPYC, Intel Xeon).", "HSE06 single point, 6 runs (78 to 82 atoms): 29 to 53 s each on 16 vCPUs (AMD EPYC)."]}